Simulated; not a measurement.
{"material": "Co(0001) on SiO₂(100) (rutile structure)", "family": "metal films on oxides and halides", "design": {"metal": "Co(0001)", "substrate": "r-SiO2(100)"}, "interface": "Co(0001) on SiO₂(100) (rutile structure)", "metal_structure": "hcp", "model": "A clean film on a clean face, at 0 K. It is strained to a common cell with at least six of its atoms to a layer, and never to a smaller one or a multiple of that, even where the two lattices match, so it usually meets the face at many different sites. The work of adhesion is the work to part them, or twice the metal's surface energy if that is less. The contact angle follows from it by the Young–Dupré equation.", "method": "r²SCAN+rVV10 with PAW at 450 eV, in the DFT code. The learned potential PET-MAD searched for the face's reconstruction and the film's placing, and DFT relaxed the lowest that it found, with the ceramic's lower half held and the film's outer layers rigid. There is no dipole correction. Each material's crystal and surface energy, and an insulator's band edges, were calculated once beforehand, and aren't among this design's timed runs.", "check_against_measurements": {"summary": "The work of adhesion was compared with published wetting, mostly read at second hand (Harding 1970, Ogino 1973, Li 1992, Gladkikh 2015, and others). Nearly all is of liquid drops, whose works were divided by 0.78, the median ratio of the liquids' measured tensions to the calculated surface energies. On 46 pairs, changes were 0.73 J/m² off, against 0.84 for predicting none, but changes of substrate alone were no better than predicting none, and Fe, Co and Ni on silica came out about 1 J/m² too low. So the least change is supported only for a change of metal. A single contact angle, fitted to all pairs, does better, at 0.60. Pairs that reacted in the laboratory were left out, though some are allowed here, such as Ti on MgO. The angle was not scored, and the height and the barrier are unchecked. Three pairs that were found later, on Y₂O₃ and BaTiO₃, were missed by 0.4 to 0.6 J/m², and leave those figures nearly as they are. Only 16 of the listed crystals were compared, so the rest are unchecked, as are films of Sb, Bi and compounds.", "properties": {"work of adhesion": {"bar": "missed, with an error in a change of 0.73 J/m² where at most 0.45 was allowed, and 73% of signs right where 80% were needed", "least_change_taken_as_resolved": "0.8 J/m²"}}, "failed": {"a work of adhesion's change between two substrates": "an error in a change of 0.68 J/m², against a bar of 0.45 and 0.60 for predicting no change"}}, "known_limit": "The work to part is the strained film's, while the metal's surface energy is the unstrained one. The contact angle, the cap on the work of adhesion and any interface energy therefore mix the two, and may be biased where the strain changes the film's area by over 5%, as it does in this cell. The size of that bias wasn't calculated.", "warnings": ["The pair was screened for reactions by a potential with no spin, which can miss this metal's."], "work_of_adhesion_J_per_m2": 0.57, "work_to_part_J_per_m2": 0.57, "work_to_part_before_sides_relax_J_per_m2": 2.05, "work_to_part_by_PET_MAD_J_per_m2": 0.53, "given_back_as_sides_relax_J_per_m2": {"film": 0.08, "ceramic": 1.4}, "contact_angle_degrees": 141, "metal_surface_energy_J_per_m2": 2.55, "ceramic_surface_energy_mean_of_both_faces_J_per_m2": 1.63, "first_layer_above_highest_ceramic_atom_angstrom": 1.98, "first_layer_to_nearest_ceramic_atom": {"Co–O": {"least_angstrom": 2.08, "mean_angstrom": 2.46, "film_atoms": 10, "film_atoms_near_the_least": 6, "near_means_within_angstrom": 0.35}, "Co–Si": {"least_angstrom": 2.34, "mean_angstrom": 3.22, "film_atoms": 10, "film_atoms_near_the_least": 1, "near_means_within_angstrom": 0.35}}, "in_the_top_angstrom_of_a_cell_of_the_bare_face": "1 O and 1 Si", "area_angstrom2": 55.7, "film_principal_strains": [0.0424, 0.0158], "angle_as_laid_between_film_shortest_in_plane_bond_and_face_shortest_repeat_degrees": 19.2, "k_mesh": [4, 3, 1], "electron_barrier_with_HSE06_edges_eV": 3.81, "ceramic_HSE06_gap_on_its_mesh_eV": 7.74, "barrier_range_over_the_middle_atoms_eV": 2.24, "barrier_definition": "The bulk's HSE06 conduction edge, lined up on the electrostatic potential at the slab's middle atoms, less the slab's r²SCAN+rVV10 Fermi level. The range is the span of those atoms' line-ups. That span is between single sites of a thin, relaxed slab, and isn't the mean's error. In 173 test designs the innermost atoms alone moved the mean by at most about 0.25 eV.", "bulk_HSE06_and_r2SCAN_edges_seconds_on_16_CPUs": 4, "crystals": ["SiO₂ is indexed in P42/mnm, with a = 4.175 Å, c = 2.668 Å, as DFT relaxed it. It started from the Crystallography Open Database's entry 9005796, which PET-MAD relaxed first."], "structure_relaxed_by_PET_MAD": {"cell_angstrom": [[-4.175, -5.336, 0.0], [8.351, -2.668, 0.0], [0.0, 0.0, 26.751]], "elements": ["O", "O", "O", "O", "O", "Si", "Si", "Si", "Si", "Si", "O", "O", "O", "O", "O", "O", "O", "O", "O", "O", "Si", "Si", "Si", "Si", "Si", "O", "O", "O", "O", "O", "O", "O", "O", "O", "O", "Si", "Si", "Si", "Si", "Si", "O", "O", "O", "O", "O", "O", "O", "O", "O", "O", "Si", "Si", "Si", "Si", "Si", "O", "O", "O", "O", "O", "Co", "Co", "Co", "Co", "Co", "Co", "Co", "Co", "Co", "Co", "Co", "Co", "Co", "Co", "Co", "Co", "Co", "Co", "Co", "Co", "Co", "Co", "Co", "Co", "Co", "Co", "Co", "Co", "Co", "Co", "Co", "Co", "Co", "Co", "Co", "Co", "Co", "Co", "Co", "Co"], "positions_angstrom": [[0.577, -4.003, 5.5], [4.752, -6.671, 5.5], [0.577, -1.336, 5.5], [4.752, -4.003, 5.5], [0.577, -6.671, 5.5], [4.276, -5.337, 6.406], [0.1, -5.337, 6.406], [4.276, -2.669, 6.406], [0.1, -2.669, 6.406], [-4.075, -5.337, 6.406], [3.252, -4.002, 7.15], [-0.924, -4.002, 7.15], [3.252, -1.334, 7.15], [-0.924, -1.334, 7.15], [3.252, -6.67, 7.15], [1.236, -5.336, 7.694], [-2.939, -5.336, 7.694], [1.236, -2.668, 7.694], [5.412, -5.336, 7.694], [5.412, -2.668, 7.694], [2.095, -4.002, 8.477], [-2.08, -4.002, 8.477], [2.095, -1.334, 8.477], [6.271, -4.002, 8.477], [2.095, -6.67, 8.477], [2.899, -5.336, 9.29], [-1.277, -5.336, 9.29], [2.899, -2.668, 9.29], [-1.277, -2.668, 9.29], [7.074, -2.668, 9.29], [0.829, -4.005, 9.841], [4.983, -6.656, 9.81], [0.824, -1.339, 9.824], [5.024, -4.0, 9.777], [0.813, -6.679, 9.836], [4.118, -5.281, 10.575], [0.002, -5.352, 10.594], [4.114, -2.722, 10.588], [0.002, -2.67, 10.592], [-4.195, -5.32, 10.546], [3.338, -4.005, 11.357], [-0.868, -3.997, 11.382], [3.273, -1.341, 11.384], [-0.883, -1.323, 11.37], [3.297, -6.677, 11.37], [1.091, -5.374, 12.053], [-3.039, -5.322, 11.949], [1.093, -2.64, 12.072], [5.335, -5.341, 11.944], [5.325, -2.67, 11.957], [1.663, -4.028, 13.294], [-2.052, -3.985, 12.589], [2.13, -1.345, 12.622], [6.292, -3.995, 12.59], [2.136, -6.664, 12.589], [2.76, -5.451, 13.586], [-1.497, -5.275, 13.541], [2.698, -2.556, 13.69], [-1.524, -2.64, 13.573], [6.842, -2.706, 13.577], [3.478, -10.372, 15.401], [4.373, -7.865, 15.504], [1.041, -10.777, 15.53], [6.005, -9.865, 15.45], [2.669, -12.859, 15.451], [7.806, -11.546, 15.516], [8.61, -9.196, 15.568], [5.111, -12.164, 15.44], [10.266, -10.97, 15.442], [6.894, -13.857, 15.471], [3.745, -11.74, 17.334], [4.623, -9.388, 17.272], [5.493, -6.953, 17.328], [6.282, -11.229, 17.374], [7.108, -8.838, 17.364], [8.025, -13.023, 17.332], [8.873, -10.658, 17.352], [9.655, -8.236, 17.36], [2.182, -9.804, 17.336], [11.346, -10.062, 17.346], [3.539, -10.293, 19.248], [4.374, -7.892, 19.248], [1.034, -10.827, 19.248], [6.044, -9.759, 19.248], [2.704, -12.694, 19.248], [7.715, -11.627, 19.248], [8.55, -9.226, 19.248], [5.21, -12.16, 19.248], [10.22, -11.093, 19.248], [6.88, -14.028, 19.248], [3.818, -11.716, 21.251], [4.653, -9.315, 21.251], [5.488, -6.914, 21.251], [6.323, -11.182, 21.251], [7.158, -8.781, 21.251], [7.993, -13.05, 21.251], [8.828, -10.649, 21.251], [9.663, -8.248, 21.251], [2.148, -9.848, 21.251], [11.333, -10.115, 21.251]]}, "structure_relaxed_by_DFT": {"cell_angstrom": [[-4.175, -5.336, 0.0], [8.351, -2.668, 0.0], [0.0, 0.0, 26.751]], "elements": ["O", "O", "O", "O", "O", "Si", "Si", "Si", "Si", "Si", "O", "O", "O", "O", "O", "O", "O", "O", "O", "O", "Si", "Si", "Si", "Si", "Si", "O", "O", "O", "O", "O", "O", "O", "O", "O", "O", "Si", "Si", "Si", "Si", "Si", "O", "O", "O", "O", "O", "O", "O", "O", "O", "O", "Si", "Si", "Si", "Si", "Si", "O", "O", "O", "O", "O", "Co", "Co", "Co", "Co", "Co", "Co", "Co", "Co", "Co", "Co", "Co", "Co", "Co", "Co", "Co", "Co", "Co", "Co", "Co", "Co", "Co", "Co", "Co", "Co", "Co", "Co", "Co", "Co", "Co", "Co", "Co", "Co", "Co", "Co", "Co", "Co", "Co", "Co", "Co", "Co"], "positions_angstrom": [[0.577, -4.003, 5.5], [4.752, -6.671, 5.5], [0.577, -1.336, 5.5], [4.752, -4.003, 5.5], [0.577, -6.671, 5.5], [4.276, -5.337, 6.406], [0.1, -5.337, 6.406], [4.276, -2.669, 6.406], [0.1, -2.669, 6.406], [-4.075, -5.337, 6.406], [3.252, -4.002, 7.15], [-0.924, -4.002, 7.15], [3.252, -1.334, 7.15], [-0.924, -1.334, 7.15], [3.252, -6.67, 7.15], [1.236, -5.336, 7.694], [-2.939, -5.336, 7.694], [1.236, -2.668, 7.694], [5.412, -5.336, 7.694], [5.412, -2.668, 7.694], [2.095, -4.002, 8.477], [-2.08, -4.002, 8.477], [2.095, -1.334, 8.477], [6.271, -4.002, 8.477], [2.095, -6.67, 8.477], [2.899, -5.336, 9.29], [-1.277, -5.336, 9.29], [2.899, -2.668, 9.29], [-1.277, -2.668, 9.29], [7.074, -2.668, 9.29], [0.833, -4.006, 9.822], [4.983, -6.656, 9.774], [0.821, -1.336, 9.79], [5.023, -4.0, 9.748], [0.816, -6.679, 9.804], [4.134, -5.282, 10.579], [0.028, -5.356, 10.612], [4.13, -2.723, 10.593], [0.027, -2.666, 10.61], [-4.18, -5.318, 10.547], [3.349, -4.008, 11.334], [-0.847, -4.002, 11.375], [3.288, -1.347, 11.359], [-0.876, -1.318, 11.346], [3.313, -6.674, 11.347], [1.1, -5.404, 12.03], [-3.024, -5.315, 11.902], [1.092, -2.605, 12.024], [5.349, -5.345, 11.904], [5.342, -2.675, 11.918], [1.709, -4.041, 13.392], [-2.037, -3.999, 12.58], [2.142, -1.366, 12.602], [6.305, -3.995, 12.575], [2.161, -6.658, 12.579], [2.777, -5.451, 13.574], [-1.517, -5.31, 13.524], [2.717, -2.585, 13.64], [-1.53, -2.648, 13.547], [6.846, -2.696, 13.545], [3.48, -10.367, 15.517], [4.308, -7.917, 15.63], [1.041, -10.79, 15.657], [5.966, -9.845, 15.635], [2.6, -12.815, 15.591], [7.753, -11.483, 15.654], [8.561, -9.157, 15.717], [5.106, -12.172, 15.593], [10.249, -10.977, 15.581], [6.911, -13.848, 15.616], [3.73, -11.738, 17.496], [4.588, -9.342, 17.508], [5.439, -6.927, 17.514], [6.257, -11.227, 17.526], [7.083, -8.812, 17.531], [7.985, -13.039, 17.533], [8.821, -10.657, 17.551], [9.637, -8.243, 17.548], [2.134, -9.822, 17.479], [11.298, -10.076, 17.503], [3.528, -10.264, 19.539], [4.364, -7.863, 19.539], [1.023, -10.798, 19.539], [6.034, -9.73, 19.539], [2.693, -12.665, 19.539], [7.704, -11.598, 19.539], [8.539, -9.197, 19.539], [5.199, -12.131, 19.539], [10.209, -11.064, 19.539], [6.869, -13.999, 19.539], [3.807, -11.687, 21.543], [4.642, -9.286, 21.543], [5.477, -6.885, 21.543], [6.312, -11.153, 21.543], [7.147, -8.752, 21.543], [7.982, -13.021, 21.543], [8.817, -10.62, 21.543], [9.652, -8.218, 21.543], [2.137, -9.819, 21.543], [11.322, -10.086, 21.543]]}, "run_times": ["search of a film's placings with PET-MAD (100 atoms): 106 s on 16 vCPUs (AMD EPYC).", "r²SCAN+rVV10 relaxation of a slab, 5 runs (40 to 100 atoms): 59 to 515 s each on 16 vCPUs (AMD EPYC).", "r²SCAN+rVV10 levels of a slab (100 atoms): 129 s on 16 vCPUs (AMD EPYC)."]}